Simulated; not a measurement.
{"formula": "Cs3RbCo2Cl8", "space_group": "P-3m1", "property": "relaxed structure and formation energy", "method": {"name": "r²SCAN+U+rVV10 (U = 2.3 eV on Co)", "program": "dft", "known_error": "On oxides and halides with a U in our tests, it missed measured formation enthalpies by 0.03 eV per atom and volumes by 2% on average. Its competing phases and elements may have used any of our builds. Put on one zero, their energies agreed within 0.13 meV per atom in nine of ten, but about one magnetic run in fifty ended in another state."}, "notes": ["A learned potential took the relaxation's first steps, and DFT finished it. No distortion of lower symmetry was looked for, except any that an order of spins or orbitals brings, so the crystal may be unstable against one.", "The hull is built from a list of measured and predicted phases of these elements, in the same method. Most of those were relaxed by a learned potential and then loosely by DFT, which in a few left the potential's cell as it was.", "The energies of the metals with a U, and of O₂, F₂ and Cl₂, each have a shift that is fitted to measured formation enthalpies.", "A label such as Cs1 counts that element's sites, in the structure's order.", "The formation energy is relative to bcc Cs, bcc Rb, Co's fitted energy and Cl₂'s fitted energy.", "Our list of phases has no other structure of this formula, so none was compared.", "In our tests on five chlorides and bromides, the gap in r²SCAN with a U was up to 1.5 eV too narrow.", "r²SCAN+U+rVV10 can choose the wrong magnetic order, or give one to a crystal that really has none."], "caution": "Some of these results are doubtful; see the notes after them.", "values": {"formation_energy_eV_per_atom": -1.751, "energy_above_hull_meV_per_atom": 59, "band_gap_eV": 3.62, "gap_is_direct": false, "least_direct_gap_eV": 3.68, "density_g_per_cm3": 3.1, "volume_Å3_per_atom": 33.85, "magnetic_order": "antiferromagnetic", "kind_of_order_is_decided_in_this_method": false, "net_moment_μB_per_formula_unit": 0.0, "dimensions_of_bonding": 3, "is_polar": false, "nearest_neighbours_Å": {"Co–Cl": 2.23, "Rb–Cl": 3.04, "Cs–Cl": 3.27}, "neighbours": {"Cs1": "12 Cl (6 at 3.63 and 6 at 4.34 Å) [distorted CsCl₁₂ icosahedron]", "Cs2": "10 Cl (1 at 3.27, 6 at 3.83 and 3 at 3.89 Å)", "Rb": "6 Cl at 3.04 Å [RbCl₆ octahedron, angles 80 to 100°]", "Co": "4 Cl (1 at 2.23 and 3 at 2.28 Å) [CoCl₄ tetrahedron, angles 104 to 115°]", "Cl1": "1 Co at 2.23 Å and 4 Cs (1 at 3.27 and 3 at 4.34 Å)", "Cl2": "1 Co at 2.28 Å, 1 Rb at 3.04 Å and 4 Cs (1 at 3.63, 2 at 3.83 and 1 at 3.89 Å)"}, "lowest_mixture_of_other_formulas": [{"formula": "Cs2CoCl4", "space_group": "Pnma", "share_of_atoms": 0.5, "formation_energy_eV_per_atom": -1.82, "structure_is_from": "the Materials Project"}, {"formula": "CsRb2CoCl5", "space_group": "I4/mcm", "share_of_atoms": 0.321, "formation_energy_eV_per_atom": -1.905, "structure_is_from": "Alexandria"}, {"formula": "CsCoCl3", "space_group": "P6_3/mmc", "share_of_atoms": 0.179, "formation_energy_eV_per_atom": -1.615, "structure_is_from": "the Materials Project"}], "energy_above_that_mixture_meV_per_atom": 59}, "structure": {"cell": {"a": 7.493, "c": 9.747}, "sites": [["Cs", "1a", 0, 0, 0], ["Cs", "2d", "1/3", "2/3", 0.3711], ["Rb", "1b", 0, 0, 0.5], ["Co", "2d", "1/3", "2/3", 0.8071], ["Cl", "2d", "1/3", "2/3", 0.0355], ["Cl", "6i", 0.1742, 0.8258, 0.709]], "relaxed_in": "r²SCAN+U+rVV10 (U = 2.3 eV on Co)", "before_relaxation": {"source": "a calculated one from the Alexandria database", "space_group": "P-3m1", "cell": {"a": 7.787, "c": 9.931}, "sites": [["Cs", "1a", 0, 0, 0], ["Cs", "2d", "1/3", "2/3", 0.3502], ["Rb", "1b", 0, 0, 0.5], ["Co", "2d", "1/3", "2/3", 0.7922], ["Cl", "2d", "1/3", "2/3", 0.015], ["Cl", "6i", 0.1782, 0.8218, 0.7034]]}}, "notes_on_the_results": {"notes": ["The lowest orders that were compared lie within 1 meV per magnetic atom of each other, so in this method the crystal would order only below about 10 K, if at all, unless other pairs of spins couple more strongly.", "The magnetic order is undecided, since the lowest states are too close to rank with confidence.", "The gap depends on the order: in r²SCAN+U+rVV10 and on the same k-points, another state, with a net moment of 6.0 μB per formula unit, has a gap that is 0.09 eV narrower.", "Occupations of the d shells' natural orbitals, out of 1 for each spin, with U = 2.3 eV on Co: Co, majority 1.00 × 4, 0.99 and minority 0.99 × 2, 0.11 × 3.", "The electrons with a U may settle in several states, and this is the lowest that a search found in this cell.", "The band gap is indirect, from L to Γ. The least direct gap lies at M."]}, "run_times": {"relaxation_and_ground_state": ["The learned potential PET-OMat, first guess at the structure, which DFT may not use (14 atoms): 8 s on 4 vCPUs (Intel Xeon).", "r²SCAN+U+rVV10 single point, 12 runs: from 20 s (14 atoms, 18 k-points, spin-polarised) to 51 s (28 atoms, 9 k-points, spin-polarised, light settings) on 4 vCPUs (Intel Xeon), summing to 6.3 min.", "r²SCAN+U+rVV10 single point, 6 runs (spin-polarised): from 11 s (14 atoms, 100 k-points) to 22 s (28 atoms, 18 k-points, light settings) on 16 vCPUs, summing to 1.7 min.", "r²SCAN+U+rVV10 search for the lowest filling of the orbitals, 2 runs (14 atoms, 9 k-points, spin-polarised, light settings): 41 s to 2.6 min each on 4 vCPUs (Intel Xeon).", "r²SCAN+U+rVV10 relaxation (14 atoms, 18 k-points, spin-polarised, 7 steps): 16 s on 16 vCPUs (AMD EPYC).", "r²SCAN+U+rVV10 single point with band energies, 2 runs (14 atoms, 100 k-points, spin-polarised): 22 s (bands at 13 k-points) and 32 s (bands at 25 k-points) on 16 vCPUs (Intel Xeon).", "Together these used 85 vCPU-minutes."]}}